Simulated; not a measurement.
{"material": "amorphous SiO₂/largely crystalline HfO₂ with an oxide layer of Pa", "family": "dipole layers between amorphous silica and largely crystalline hafnia", "design": {"dopant": "Pa", "codopant": null, "share": 50}, "added_cations_1e14_per_cm2": {"Pa": 7.26}, "method": "Learned potentials made this structure. NEP89 quenched the two films, and PET-MAD relaxed them, and then, with every mass set to 25 u, melted the middle of the stack at 5000 K, held it at 3200 K for 4.5 ps, cooled it to 1400 K in 9 ps and then to 100 K, and relaxed it. r²SCAN at 500 eV (PAW, Γ point, dipole correction) then relaxed it for up to 12 steps, towards 0.12 eV/Å. Atoms tagged 0 stayed where the potentials put them, and those tagged 2 moved as one body. The undoped stacks' and crystalline oxides' values were calculated beforehand in the DFT code, with the same PAW files. A threshold shift is the vacuum step of a blank, which is the same stack with a layer of HfO₂, less this stack's.", "check_against_measurements": "This method missed its check: for six elements, differences between mean shifts were 0.32 V off, where 0.25 was allowed and predicting no change gives 0.44. That supports a large change's direction, and not its size. The other quantities are unchecked. No measured shift was compared for Pa.", "limits": "There is no silicon channel, gate metal or fixed charge, and the layer was put at the interface by hand. The potentials have no explicit long-range electrostatics. PET-MAD's energies favour large dipoles more than r²SCAN's do, so it probably exaggerates differences between layers. The slab's free faces can set its gap. The melt's height is fixed by an assumed volume for each oxide, which the added thickness mostly repeats.", "note": "This is one small glass. Its step scatters from glass to glass by 0.6 to 1.2 V, depending on the layer, so only the mean of many is a prediction. A state's shares are as the DFT code divides it among the atoms, and another division would give other shares.", "zero_of_the_shifts": "The blank only adds HfO₂ to HfO₂, which should shift nothing, yet its vacuum step lies 0.26 ± 0.05 V from that of the stack with no layer, for an unknown cause. So the zero of these shifts is unsure by about that much, and those from the blank were mostly more negative than the measured ones.", "threshold_shift_of_all_cells_V": {"mean": -0.263, "standard_error": 0.056, "cells": 127, "mean_from_the_stack_with_no_layer": 0.001}, "r2SCAN": {"vacuum_step_hafnia_less_silica_eV": -0.976, "slab_gap_eV": 2.267, "highest_filled_state_shares": {"Si": 0.0, "O": 0.96, "Hf": 0.04, "Pa": 0.0}, "lowest_empty_state_shares": {"Si": 0.0, "O": 0.08, "Hf": 0.0, "Pa": 0.92}, "threshold_shift_V": -1.116, "largest_force_left_eV_per_angstrom": 0.254, "dopants": {"Pa": {"effective_coordination_number": 5.45, "oxygen_bond_angstrom": 2.178, "share_of_its_oxygens_on_Si": 0.26, "share_of_its_oxygens_on_Hf": 0.58}}, "Si_O_Si_bridges": 43, "oxygens_on_one_Si": 10, "O_O_bonds": 0}, "structure_from_the_learned_potentials": {"cell_angstrom": [10.5, 10.5, 30.0], "elements": "Si O Si Si Si O O O O Si O O Si O O O O O Si O O Si O O Si Si O Si O Si O O O O Si O O Si O Si O O O Si Si O Si Si Si O Si O O O Si O O O O O O O O Si O O O O O Si O O O Hf Hf Hf Hf Hf Hf O Hf O Hf O O O O O Hf Hf O O O O Hf O O O Hf O O O O O Hf O O O O Hf Hf Hf Hf O O O O O O O O Hf O Hf O O O Hf O O O O Hf O O O O Hf O Hf O O Hf O O O O O Pa O O O O O O O Pa O O Pa O Pa Pa O O O Pa Pa O O Pa O", "tags": "1111011000111011111000110010011000100100011110010011110001100100001101111212212111112121222112222111121212112122121122111121122111221122222212221111111111111111111111111111", "positions_angstrom": [[4.946, 3.768, 14.077], [0.914, 1.128, 15.43], [8.12, 7.894, 12.148], [2.288, 7.41, 9.684], [8.864, 7.868, 6.516], [0.99, 8.838, 15.553], [1.301, 6.337, 10.398], [5.533, 2.681, 6.854], [7.373, 4.471, 6.214], [2.384, 2.802, 9.069], [3.617, 8.86, 13.385], [9.261, 3.829, 10.497], [4.301, 5.587, 11.807], [10.433, 10.126, 8.744], [6.58, 8.475, 12.156], [9.253, 1.361, 10.024], [8.63, 8.113, 10.613], [3.253, 1.596, 9.789], [7.747, 7.385, 9.466], [9.747, 3.645, 5.565], [7.304, 3.575, 8.658], [9.928, 2.061, 5.945], [4.924, 5.133, 13.202], [1.571, 7.368, 12.902], [4.35, 5.27, 8.973], [6.373, 3.944, 7.364], [2.365, 8.622, 10.807], [0.784, 9.171, 7.732], [3.167, 4.187, 8.854], [9.109, 5.392, 13.326], [0.342, 2.231, 12.2], [6.188, 0.344, 5.835], [8.029, 0.079, 7.68], [1.421, 7.861, 8.418], [1.353, 5.996, 11.979], [2.064, 2.247, 7.606], [4.922, 0.519, 8.187], [5.215, 1.363, 12.362], [10.311, 8.581, 6.595], [8.949, 4.845, 6.346], [3.718, 6.763, 9.053], [4.465, 7.185, 11.591], [8.045, 6.328, 12.539], [8.541, 4.47, 9.222], [4.596, 0.676, 9.768], [1.906, 10.106, 7.049], [2.13, 1.106, 6.472], [10.222, 2.519, 10.723], [5.07, 1.144, 6.687], [5.334, 5.141, 7.705], [5.436, 8.344, 10.976], [7.519, 5.696, 17.316], [5.629, 1.443, 10.784], [7.851, 5.82, 9.723], [7.746, 10.481, 6.074], [3.649, 1.097, 5.889], [9.071, 6.394, 5.841], [4.959, 4.939, 10.465], [5.784, 2.716, 13.093], [9.815, 1.931, 7.574], [0.899, 1.515, 5.474], [3.585, 1.359, 12.461], [9.45, 4.824, 7.903], [9.256, 0.728, 8.513], [8.181, 7.773, 8.001], [7.981, 8.925, 5.635], [2.738, 5.146, 12.035], [5.802, 0.154, 13.227], [8.751, 1.072, 5.357], [2.278, 8.827, 12.453], [6.204, 7.811, 9.658], [1.02, 2.958, 9.854], [9.157, 8.583, 13.139], [6.916, 9.307, 24.214], [9.938, 1.887, 17.621], [8.666, 6.722, 23.115], [5.164, 1.471, 23.112], [3.533, 0.821, 20.304], [5.164, 6.72, 23.116], [8.859, 0.823, 13.713], [7.186, 2.141, 20.072], [3.659, 0.46, 15.556], [10.339, 0.222, 20.4], [2.076, 6.675, 20.892], [1.663, 0.102, 24.583], [5.35, 1.526, 20.908], [10.419, 5.314, 22.635], [9.146, 3.044, 19.052], [10.415, 9.309, 24.214], [1.664, 6.721, 23.119], [10.412, 0.063, 22.63], [1.632, 1.082, 20.946], [10.366, 8.824, 20.171], [3.413, 0.058, 22.628], [10.415, 4.057, 24.216], [6.916, 2.584, 22.824], [1.662, 2.907, 24.64], [5.175, 6.696, 18.272], [7.68, 9.765, 17.694], [1.972, 8.199, 18.318], [8.608, 6.388, 20.986], [8.666, 8.158, 24.642], [4.949, 3.288, 17.473], [5.164, 0.099, 24.585], [9.408, 5.229, 16.717], [10.416, 7.84, 22.824], [3.472, 0.984, 18.18], [3.668, 5.376, 16.302], [8.663, 0.1, 24.589], [5.667, 5.788, 16.463], [8.666, 1.472, 23.114], [3.415, 9.307, 24.213], [9.517, 4.569, 20.409], [1.665, 8.161, 24.643], [5.645, 9.741, 17.035], [0.854, 0.53, 18.302], [6.917, 0.057, 22.629], [3.414, 7.833, 22.827], [7.329, 8.333, 19.095], [8.751, 1.462, 21.088], [8.586, 3.863, 13.341], [3.532, 7.456, 19.654], [10.414, 2.591, 22.821], [5.163, 1.238, 17.058], [3.779, 9.396, 19.91], [6.916, 7.834, 22.825], [8.662, 5.349, 24.586], [0.053, 7.659, 18.598], [2.988, 5.418, 18.94], [6.614, 1.175, 18.418], [5.165, 2.907, 24.638], [3.411, 5.306, 22.633], [2.654, 4.621, 20.749], [5.045, 6.714, 20.884], [6.912, 5.308, 22.63], [3.414, 2.584, 22.825], [5.163, 5.348, 24.588], [3.413, 4.056, 24.216], [8.666, 2.908, 24.642], [1.662, 1.473, 23.111], [7.551, 9.162, 15.502], [5.165, 8.158, 24.639], [6.915, 4.055, 24.214], [1.665, 5.35, 24.595], [0.87, 3.998, 20.538], [3.547, 3.111, 14.545], [8.934, 0.433, 18.888], [5.666, 7.185, 15.119], [2.15, 6.72, 15.346], [9.237, 5.921, 14.854], [7.226, 4.175, 20.112], [0.962, 3.391, 17.462], [8.815, 0.711, 16.383], [6.321, 1.344, 15.466], [3.318, 2.986, 19.777], [1.512, 5.092, 14.68], [9.518, 9.682, 14.897], [0.594, 6.387, 16.883], [9.678, 5.78, 18.825], [2.236, 9.978, 16.93], [9.416, 8.634, 17.328], [2.953, 3.652, 17.633], [7.832, 2.394, 14.602], [3.444, 8.315, 16.111], [6.079, 4.13, 15.206], [10.495, 5.353, 12.474], [6.892, 6.405, 19.667], [1.922, 1.635, 13.677], [9.112, 3.316, 16.219], [4.658, 9.68, 10.476], [5.289, 9.227, 14.8], [1.401, 10.1, 12.945]]}, "structure_after_r2SCAN": {"cell_angstrom": [10.5, 10.5, 30.0], "elements": "Si O Si Si Si O O O O Si O O Si O O O O O Si O O Si O O Si Si O Si O Si O O O O Si O O Si O Si O O O Si Si O Si Si Si O Si O O O Si O O O O O O O O Si O O O O O Si O O O Hf Hf Hf Hf Hf Hf O Hf O Hf O O O O O Hf Hf O O O O Hf O O O Hf O O O O O Hf O O O O Hf Hf Hf Hf O O O O O O O O Hf O Hf O O O Hf O O O O Hf O O O O Hf O Hf O O Hf O O O O O Pa O O O O O O O Pa O O Pa O Pa Pa O O O Pa Pa O O Pa O", "tags": "1111011000111011111000110010011000100100011110010011110001100100001101111212212111112121222112222111121212112122121122111121122111221122222212221111111111111111111111111111", "positions_angstrom": [[5.019, 3.982, 14.076], [0.834, 1.242, 15.378], [8.117, 7.978, 12.16], [2.31, 7.441, 9.666], [8.864, 7.868, 6.516], [0.924, 9.044, 15.439], [1.3, 6.433, 10.444], [5.533, 2.681, 6.854], [7.373, 4.471, 6.214], [2.384, 2.802, 9.069], [3.783, 9.073, 13.173], [9.265, 3.858, 10.49], [4.298, 5.681, 11.783], [10.433, 10.126, 8.744], [6.588, 8.593, 12.184], [9.261, 1.378, 10.022], [8.64, 8.143, 10.626], [3.229, 1.592, 9.789], [7.749, 7.417, 9.478], [9.747, 3.645, 5.565], [7.304, 3.575, 8.658], [9.928, 2.061, 5.945], [4.916, 5.34, 13.207], [1.708, 7.52, 12.899], [4.35, 5.27, 8.973], [6.373, 3.944, 7.364], [2.406, 8.71, 10.722], [0.784, 9.171, 7.732], [3.167, 4.187, 8.854], [9.095, 5.528, 13.398], [0.385, 2.308, 12.178], [6.188, 0.344, 5.835], [8.029, 0.079, 7.68], [1.421, 7.861, 8.418], [1.386, 6.126, 12.021], [2.064, 2.247, 7.606], [4.922, 0.519, 8.187], [5.254, 1.617, 12.28], [10.311, 8.581, 6.595], [8.949, 4.845, 6.346], [3.718, 6.763, 9.053], [4.458, 7.268, 11.528], [8.017, 6.423, 12.575], [8.528, 4.494, 9.221], [4.613, 0.745, 9.755], [1.906, 10.106, 7.049], [2.13, 1.106, 6.472], [10.224, 2.552, 10.703], [5.07, 1.144, 6.687], [5.334, 5.141, 7.705], [5.458, 8.441, 10.998], [7.423, 5.989, 17.386], [5.628, 1.623, 10.696], [7.827, 5.844, 9.721], [7.746, 10.481, 6.074], [3.649, 1.097, 5.889], [9.071, 6.394, 5.841], [4.955, 4.969, 10.477], [5.816, 2.985, 13.0], [9.815, 1.931, 7.574], [0.899, 1.515, 5.474], [3.627, 1.699, 12.426], [9.45, 4.824, 7.903], [9.256, 0.728, 8.513], [8.181, 7.773, 8.001], [7.981, 8.925, 5.635], [2.739, 5.221, 12.044], [5.889, 0.426, 13.129], [8.751, 1.072, 5.357], [2.392, 8.966, 12.348], [6.225, 7.9, 9.682], [1.013, 2.985, 9.828], [9.148, 8.658, 13.171], [6.447, 9.719, 24.005], [9.911, 2.191, 17.394], [8.197, 7.135, 22.906], [4.694, 1.883, 22.904], [3.011, 1.339, 19.89], [4.695, 7.132, 22.908], [8.922, 0.915, 13.589], [6.632, 2.605, 20.157], [3.421, 0.686, 15.155], [10.008, 0.582, 20.271], [1.728, 7.118, 20.555], [1.194, 0.514, 24.375], [4.778, 1.937, 20.716], [9.95, 5.726, 22.427], [9.171, 3.656, 18.611], [9.946, 9.722, 24.006], [1.195, 7.133, 22.911], [9.942, 0.476, 22.422], [1.209, 1.551, 20.752], [10.248, 9.217, 19.986], [2.943, 0.471, 22.42], [9.946, 4.47, 24.008], [6.446, 2.996, 22.616], [1.193, 3.32, 24.432], [5.055, 7.097, 18.152], [7.542, 10.155, 17.551], [1.796, 8.432, 17.94], [8.228, 6.796, 20.819], [8.197, 8.571, 24.433], [4.926, 3.872, 17.411], [4.695, 0.512, 24.377], [9.313, 5.311, 16.873], [9.946, 8.252, 22.616], [3.354, 1.637, 17.745], [3.67, 5.885, 16.184], [8.193, 0.512, 24.381], [5.686, 6.032, 16.341], [8.197, 1.884, 22.906], [2.946, 9.719, 24.004], [9.25, 4.914, 20.274], [1.195, 8.573, 24.435], [5.482, 10.276, 16.932], [0.921, 0.896, 18.183], [6.447, 0.469, 22.42], [2.945, 8.246, 22.619], [7.212, 8.765, 18.929], [8.314, 1.88, 20.835], [8.617, 3.99, 13.252], [3.238, 7.855, 19.375], [9.945, 3.004, 22.613], [5.207, 1.836, 16.996], [3.339, 9.913, 19.35], [6.446, 8.246, 22.617], [8.192, 5.762, 24.378], [-0.1, 8.011, 18.444], [2.757, 5.849, 18.671], [6.54, 1.647, 18.413], [4.696, 3.32, 24.43], [2.942, 5.719, 22.424], [2.355, 5.072, 20.495], [4.656, 7.16, 20.7], [6.443, 5.72, 22.422], [2.944, 2.997, 22.617], [4.693, 5.761, 24.38], [2.944, 4.468, 24.008], [8.197, 3.32, 24.434], [1.193, 1.885, 22.902], [7.417, 9.503, 15.435], [4.696, 8.571, 24.431], [6.446, 4.468, 24.006], [1.195, 5.763, 24.387], [0.612, 4.381, 20.531], [3.682, 3.337, 14.717], [8.911, 0.818, 18.616], [5.719, 7.511, 15.094], [1.95, 7.048, 15.375], [9.156, 5.989, 14.933], [7.082, 4.524, 19.994], [0.86, 3.724, 17.176], [8.714, 1.02, 16.17], [6.178, 1.712, 15.328], [2.945, 3.428, 19.461], [1.584, 5.273, 14.846], [9.464, 9.854, 14.87], [0.384, 6.615, 16.818], [9.572, 6.207, 18.847], [2.263, 10.334, 16.799], [9.304, 9.03, 17.144], [2.843, 4.131, 17.284], [7.857, 2.5, 14.44], [3.432, 8.709, 15.946], [6.197, 4.402, 15.126], [10.526, 5.575, 12.604], [6.592, 6.852, 19.561], [1.964, 1.731, 13.638], [8.988, 3.5, 15.999], [4.705, 9.796, 10.516], [5.256, 9.528, 14.743], [1.524, 10.254, 12.826]]}, "run_times": ["melt and quench of 2 cells with the learned potential PET-MAD, 64 runs (172 atoms): 2,159 to 5,336 s each on 4 vCPUs (AMD EPYC, Intel Xeon).", "r²SCAN relaxation, 128 runs (172 atoms): 265 to 5,356 s each on 16 vCPUs (AMD EPYC, Intel Xeon).", "HSE06 single point, 4 runs (172 atoms): 489 to 1,378 s each on 16 vCPUs (AMD EPYC, Intel Xeon)."]}